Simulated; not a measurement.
{"formula": "PaPuSe4", "space_group": "P4/mmm", "property": "band gap", "method": {"name": "HSE06, without phonons or spin–orbit coupling", "program": "dft", "known_error": "We have no test on such magnets, and in our tests on four magnetic dioxides of actinides HSE06 missed the measured gap by 0.3 eV on average."}, "notes": ["The least direct gap is taken within one spin.", "HSE06 with spin–orbit coupling isn't set up here for magnets.", "Spin–orbit coupling, which is left out, splits a partly filled f shell, and may change this gap markedly.", "The remaining notes are on the crystal's structure and ground state.", "One compound that might be among its lowest competing phases, PaPu₂Se₅ (structure by analogy, space group Pnma, with 32 atoms in its primitive cell), went uncalculated, so the energy above the hull may be too low.", "Few compounds of Pa have been made, so a missing competing phase is likelier than usual.", "A partly filled 5f shell has several states in r²SCAN, and a calculation can end in one that is up to 0.1 eV per atom above the lowest, with another gap and another ranking of the magnetic orders.", "r²SCAN puts the filled 5f levels of protactinium and plutonium too high and the empty ones too low, which can close a gap, and then makes its magnetic order unreliable.", "r²SCAN+rVV10 can give a metal moments that are too large, or that the real one lacks, and can choose the wrong order."], "caution": "The crystal's structure or ground state is in some doubt; see the notes after the results.", "structure": {"cell": {"a": 4.803, "c": 6.836}, "sites": [["Pa", "1a", 0, 0, 0], ["Pu", "1d", 0.5, 0.5, 0.5], ["Se", "4i", 0, 0.5, 0.2418]], "relaxed_in": "r²SCAN+rVV10", "starting_structure": "a calculated one from the Alexandria database"}, "values": {"band_gap_eV": 0.84, "gap_type": "indirect", "valence_top_at": "Z", "conduction_bottom_at": "A", "least_direct_gap_eV": 1.12, "least_direct_gap_at": "Z", "band_gap_with_spin_orbit_eV": null}, "ground_state": {"method": "r²SCAN+rVV10", "program": "dft", "energy_above_hull_meV_per_atom": 11, "band_gap_eV": 0.0, "band_gap_with_spin_orbit_eV": 0.0, "magnetic_order": "ferromagnetic"}, "notes_on_the_results": {"notes": ["Both edges belong to the majority spin.", "The structure was relaxed as a metal's, since r²SCAN+rVV10 leaves it no gap.", "The remaining notes are on the crystal's structure and ground state.", "The ground state's moments on plutonium are the spins alone, without the orbital moments that spin–orbit coupling brings. The real moments on plutonium, and their order, may be quite different, or they may vanish.", "A distortion to a lower symmetry strains the crystal by up to 0.4%, which is averaged out in the structure that is given.", "Spin–orbit coupling takes the ground state's density of states at the Fermi level from 0.11 to 0.36 per eV per atom."]}, "run_times": {"this_property": ["HSE06 single point with band energies, 2 runs (6 atoms, 96 k-points, bands at 5 k-points, spin-polarised): 3.9 to 7.8 min each on 16 vCPUs (Intel Xeon).", "PBEsol+U single point, 2 runs (6 atoms, 3×3×3 k-mesh, spin-polarised): 12 to 50 s each on 4 vCPUs (Intel Xeon).", "PBEsol+U search for the lowest filling of the orbitals (6 atoms, 3×3×3 k-mesh, spin-polarised, light settings): 77 s on 4 vCPUs (Intel Xeon).", "Together these used 3.3 vCPU-hours."]}}